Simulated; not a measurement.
{"formula": "CsTbGeS4", "space_group": "P2_1", "property": "refractive index and optical absorption", "method": {"name": "r²SCAN+rVV10 by independent particles, moved to HSE06's gap, without excitons, local fields, phonons or spin–orbit coupling", "program": "our DFT code", "known_error": "We have no test with 4f electrons held in the core, and in our tests on 54 other crystals with direct gaps over 1.2 eV, it missed the refractive index measured below the gap by 3% on average."}, "notes": ["The 4f electrons of Tb are held in the core, so every transition from or to them is missing, and the real crystal can absorb light below these onsets.", "The onsets share the error of HSE06's gap. In our tests on six semiconductors with 4f electrons in the core, HSE06's gap was narrower than the measured one, mostly an edge of absorption, by 0.35 eV on average and by up to 0.6.", "The remaining notes are on the crystal's structure and ground state.", "Tb is calculated as trivalent, with its 4f electrons held in the core, so their moment and levels are left out. Its PAW file is pslibrary's, regenerated with an added f projector that was set by agreement with VASP.", "The gap in r²SCAN+rVV10 is usually too narrow, but the 4f levels that are left out, above all Pr's and Tb's, can really lie inside a wide gap, and make the real one narrower still."], "structure": {"cell": {"a": 6.421, "b": 6.726, "c": 9.34, "beta": 109.39}, "sites": [["Cs", "2a", 0.2377, 0, 0.4387], ["Tb", "2a", 0.2703, 0.0224, 0.9537], ["Ge", "2a", 0.2888, 0.4872, 0.1668], ["S", "2a", 0.0671, 0.4224, 0.9345], ["S", "2a", 0.0908, 0.492, 0.317], ["S", "2a", 0.4598, 0.7481, 0.7943], ["S", "2a", 0.4954, 0.7574, 0.19]], "relaxed_in": "r²SCAN+rVV10", "starting_structure": "a calculated one from the Open Quantum Materials Database"}, "values": {"refractive_index_at_long_wavelengths": 2.19, "electronic_permittivity": 4.79, "refractive_index_at_589_nm": 2.28, "refractive_index_at_589_nm_by_polarisation": {"nearly perpendicular to the ab plane": 2.22, "along b": 2.28, "at 8° from a": 2.33}, "birefringence_at_long_wavelengths": 0.088, "birefringence_at_589_nm": 0.108, "abbe_number": 18, "onset_of_direct_absorption_at_1_per_μm_eV": 3.66, "onset_above_band_gap_eV": 0.17, "onset_of_direct_absorption_at_10_per_μm_eV": 4.16, "direct_absorption_at_589_nm_per_μm": 0, "efficiency_of_an_ideal_solar_cell_0.5_μm_thick_by_direct_absorption_percent": 0.6}, "ground_state": {"method": "r²SCAN+rVV10", "program": "our DFT code", "energy_above_hull_meV_per_atom": 0, "magnetic_order_without_4f_moments": "none"}, "notes_on_the_results": {"notes": ["Every transition is moved up by 0.66 eV, which makes the least direct gap 3.61 eV, as in HSE06. The band gap in HSE06 is 3.49 eV, and without phonons nothing is absorbed between the two.", "The transition across r²SCAN+rVV10's least direct gap, at Γ, is weak: its Kane energy 2|p|²/m is 0.08 eV, as a mean over polarisations. The first transition at that point whose mean Kane energy is 1 eV or more lies 0.53 eV higher.", "Some polarisation reaches 1 per μm at 3.63 eV, and at 3.84 eV all of them do, a spread of 0.21 eV. The first polarisation lies nearly perpendicular to the bc plane and the last perpendicular to the ab plane, 74° apart.", "Up to 11 eV, the mean ε₂, smoothed by 0.1 eV, has a peak of 9.5 at 7.3 eV."]}, "run_times": {"this_property": ["Our DFT code, HSE06 single point with band energies (14 atoms, 24 k-points, bands at 5 k-points): 3.0 min on 16 vCPUs (Intel Xeon).", "Our DFT code, r²SCAN+rVV10 single point with independent-particle optics (14 atoms, 54 k-points, 137 bands, k·p interpolation between the k-points): 2.0 min on 4 vCPUs (Intel Xeon).", "Our DFT code, r²SCAN+rVV10 single point with independent-particle optics (14 atoms, 54 k-points, 1 k-point for the optics, 40 empty bands): 73 s on 4 vCPUs (Intel Xeon).", "Together these used 60 vCPU-minutes."]}}